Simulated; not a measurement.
{"material": "amorphous SiO₂/largely crystalline HfO₂ with an oxide layer of Zr, at 10.9×10¹⁴ cations/cm²", "family": "thinner and thicker dipole layers between amorphous silica and largely crystalline hafnia", "design": {"dopant": "Zr", "codopant": null, "share": 50, "cations": 12}, "added_cations_1e14_per_cm2": {"Zr": 10.88}, "method": "Learned potentials made this structure. NEP89 quenched the two films, and PET-MAD relaxed them, and then, with every mass set to 25 u, melted the middle of the stack at 5000 K, held it at 3200 K for 4.5 ps, cooled it to 1400 K in 9 ps and then to 100 K, and relaxed it. r²SCAN at 500 eV (PAW, Γ point, dipole correction) then relaxed it for up to 12 steps, towards 0.12 eV/Å. Atoms tagged 0 stayed where the potentials put them, and those tagged 2 moved as one body. The undoped stacks' and crystalline oxides' values were calculated beforehand in the DFT code, with the same PAW files. A threshold shift is the vacuum step of a blank, which is the same stack with a layer of HfO₂, less this stack's. The blank's layer has as many cations as this one. What HSE06 adds to the blank is taken from a blank with eight. No cell was tested for whether bonds still join the silica to the hafnia.", "check_against_measurements": "At this dose the method failed its check. With La, Al and Y, mean shifts from the blank were 0.37 V off, where predicting no shift gives 0.29, though the three came out in the measured order. From the stack with no layer, which wasn't the check's zero, they were 0.20 V off. The measured values were interpolated or scaled from other doses, and the other elements and quantities are unchecked at this one. No measured shift was compared for Zr.", "limits": "There is no silicon channel, gate metal or fixed charge, and the layer was put at the interface by hand. The potentials have no explicit long-range electrostatics. PET-MAD's energies favour large dipoles more than r²SCAN's do, so it probably exaggerates differences between layers. The slab's free faces can set its gap. The melt's height is fixed by an assumed volume for each oxide, which the added thickness mostly repeats.", "note": "This is one small glass. Its step scatters from glass to glass by 0.6 to 1.2 V, depending on the layer, so only the mean of many is a prediction. A state's shares are as the DFT code divides it among the atoms, and another division would give other shares.", "zero_of_the_shifts": "The blank only adds HfO₂ to HfO₂, which should shift nothing, yet its vacuum step lies 0.41 ± 0.05 V from that of the stack with no layer, for an unknown cause. So the zero of these shifts is unsure by about that much, and those from the blank were mostly more negative than the measured ones. This layer's mean shift is negative from the blank and positive from the stack with no layer, so the calculation doesn't show which way it moves a threshold.", "threshold_shift_of_all_cells_V": {"mean": -0.118, "standard_error": 0.066, "cells": 128, "mean_from_the_stack_with_no_layer": 0.292}, "r2SCAN": {"vacuum_step_hafnia_less_silica_eV": -1.911, "slab_gap_eV": 4.254, "highest_filled_state_shares": {"Si": 0.0, "O": 0.94, "Hf": 0.01, "Zr": 0.04}, "lowest_empty_state_shares": {"Si": 0.0, "O": 0.36, "Hf": 0.15, "Zr": 0.49}, "threshold_shift_V": -0.339, "largest_force_left_eV_per_angstrom": 0.068, "dopants": {"Zr": {"effective_coordination_number": 5.09, "oxygen_bond_angstrom": 2.069, "share_of_its_oxygens_on_Si": 0.15, "share_of_its_oxygens_on_Hf": 0.59}}, "Si_O_Si_bridges": 45, "oxygens_on_one_Si": 6, "O_O_bonds": 0}, "structure_from_the_learned_potentials": {"cell_angstrom": [10.5, 10.5, 30.0], "elements": "Si O O O O Si Si O O O Si O Si O O Si Si O Si Si O O O O O O O Si O O Si O O O O O O O Si O Si Si O O Si O Si O O O O Si O O O O Si O O O Si O O Si O O Si O O Si Si Si O Hf Hf O O O O O O O O Hf O Hf O O O O O Hf O Hf O Hf O O O O O Hf Hf O O Hf Hf O O O O O Hf Hf O O O O Hf Hf O O O O Hf Hf O O O O Hf Hf O O Hf Hf O Hf Hf O O O Hf O O O Zr Zr O O Zr O O O O Zr O O O O O O O Zr O Zr Zr O Zr O O O O Zr Zr O Zr Zr O O", "tags": "000001011011011100101010101100101100001101100101011011011110000110100100221222121111112221212121122121112212111222111122122112111222222112212211111111111111111111111111111111111111", "positions_angstrom": [[2.89, 8.423, 5.578], [7.888, 6.806, 5.926], [8.286, 2.009, 6.904], [9.665, 8.575, 5.43], [4.387, 8.602, 5.002], [9.221, 3.883, 11.532], [6.776, 9.222, 8.459], [4.128, 3.332, 9.611], [3.854, 3.374, 15.659], [8.072, 8.752, 7.595], [9.121, 0.036, 12.296], [1.693, 6.805, 11.88], [1.938, 3.24, 6.644], [7.266, 10.496, 9.315], [10.463, 7.008, 14.91], [9.134, 5.961, 9.681], [1.843, 8.073, 8.119], [3.144, 2.26, 6.165], [8.865, 1.306, 15.227], [1.388, 6.0, 6.119], [6.172, 2.093, 10.346], [4.971, 0.527, 5.412], [2.145, 9.305, 12.414], [1.742, 9.541, 5.22], [8.619, 7.342, 10.38], [8.966, 5.626, 8.114], [0.235, 5.865, 9.931], [8.165, 7.635, 11.94], [0.643, 9.047, 7.577], [0.4, 2.81, 6.34], [0.16, 1.519, 10.014], [2.182, 4.626, 5.882], [4.04, 7.85, 11.256], [8.287, 3.306, 12.679], [7.006, 9.18, 5.167], [5.868, 2.868, 5.857], [1.496, 6.551, 7.651], [10.315, 5.756, 5.822], [2.44, 8.157, 11.314], [6.047, 8.173, 9.465], [8.16, 8.385, 6.001], [6.601, 0.586, 10.68], [7.671, 0.612, 11.864], [10.125, 0.452, 5.95], [8.85, 5.644, 6.49], [1.768, 1.852, 10.153], [0.329, 9.528, 6.04], [2.017, 8.316, 9.715], [4.987, 1.571, 7.916], [9.83, 2.807, 10.493], [2.366, 5.081, 13.938], [9.874, 1.693, 6.922], [10.219, 0.378, 11.109], [5.338, 10.14, 11.064], [2.157, 7.042, 5.142], [6.588, 8.014, 11.987], [5.463, 8.507, 10.952], [2.21, 4.372, 10.846], [7.47, 7.953, 15.457], [5.635, 9.435, 7.332], [4.702, 1.822, 6.323], [6.578, 3.609, 8.218], [3.113, 8.473, 7.194], [1.062, 5.452, 11.26], [9.06, 8.377, 17.63], [1.97, 3.516, 8.229], [2.519, 3.242, 9.713], [10.328, 1.296, 8.406], [8.047, 4.34, 6.026], [5.478, 2.686, 9.015], [7.188, 3.207, 6.748], [5.518, 9.542, 5.719], [3.544, 2.104, 23.17], [0.044, 0.634, 24.563], [1.813, 7.538, 19.555], [7.04, 2.103, 23.175], [5.289, 4.591, 24.94], [5.295, 7.032, 24.991], [5.318, 8.782, 21.362], [5.296, 9.84, 24.936], [0.019, 3.524, 19.34], [8.853, 0.718, 21.052], [8.7, 8.689, 21.26], [3.652, 10.034, 20.813], [5.188, 2.083, 13.908], [0.075, 4.933, 20.859], [0.041, 4.631, 22.983], [0.038, 7.355, 23.178], [0.049, 9.882, 22.979], [6.978, 3.578, 19.472], [1.796, 9.838, 24.934], [5.272, 7.05, 18.943], [3.541, 4.632, 22.984], [3.527, 4.92, 20.892], [0.042, 2.106, 23.177], [7.056, 4.941, 20.924], [1.916, 8.708, 21.254], [3.542, 7.352, 23.18], [8.79, 4.591, 24.939], [8.787, 6.015, 21.062], [7.046, 7.351, 23.172], [1.849, 2.21, 19.543], [8.864, 7.496, 19.558], [1.818, 6.032, 21.124], [1.796, 1.779, 24.986], [3.545, 0.633, 24.561], [5.314, 2.184, 19.622], [8.788, 7.035, 24.998], [8.59, 2.95, 17.711], [6.953, 8.641, 19.19], [8.79, 3.483, 21.311], [3.548, 9.877, 22.98], [7.042, 5.885, 24.567], [8.79, 3.221, 23.465], [5.249, 3.485, 21.326], [1.784, 0.74, 20.996], [9.098, 5.26, 16.727], [1.799, 8.652, 17.67], [7.041, 0.636, 24.566], [8.792, 8.471, 23.463], [5.286, 0.761, 21.099], [1.79, 4.587, 24.939], [8.796, 9.844, 24.931], [3.308, 6.14, 19.071], [5.226, 1.64, 15.869], [1.791, 8.468, 23.463], [5.529, 2.775, 17.527], [0.068, 8.835, 19.49], [2.328, 1.742, 13.465], [5.29, 1.784, 24.993], [5.291, 3.223, 23.465], [5.295, 8.469, 23.464], [1.786, 7.03, 24.992], [7.043, 9.881, 22.982], [0.037, 5.883, 24.568], [6.963, 10.005, 20.84], [1.807, 3.476, 21.243], [1.793, 3.221, 23.463], [3.539, 5.883, 24.57], [3.571, 0.999, 19.211], [8.79, 1.784, 24.992], [7.043, 4.629, 22.984], [0.074, 10.196, 20.922], [8.733, 0.119, 16.394], [0.099, 6.333, 19.295], [8.348, 6.431, 12.996], [2.161, 10.438, 14.16], [3.432, 4.332, 17.388], [5.063, 4.387, 12.895], [9.385, 0.667, 13.777], [8.559, 6.427, 14.996], [1.812, 2.912, 17.594], [3.581, 3.548, 19.359], [8.357, 4.835, 10.544], [7.324, 6.095, 18.915], [10.404, 3.703, 17.1], [0.077, 0.893, 18.925], [9.996, 2.426, 15.625], [10.487, 4.688, 12.211], [0.857, 10.218, 15.647], [5.694, 10.455, 16.863], [7.334, 1.931, 15.166], [7.026, 4.786, 15.311], [3.449, 3.44, 13.642], [3.789, 8.676, 19.227], [7.142, 4.47, 17.419], [1.832, 6.581, 15.057], [5.292, 7.984, 17.134], [6.624, 3.557, 13.708], [5.241, 5.371, 17.662], [7.034, 0.99, 19.336], [3.019, 8.26, 15.234], [1.836, 5.405, 16.701], [8.706, 2.225, 19.65], [0.035, 9.794, 17.41], [9.046, 8.925, 12.416], [7.186, 9.107, 17.01], [3.699, 9.205, 16.888], [5.317, 6.011, 20.785], [3.576, 0.368, 15.628]]}, "structure_after_r2SCAN": {"cell_angstrom": [10.5, 10.5, 30.0], "elements": "Si O O O O Si Si O O O Si O Si O O Si Si O Si Si O O O O O O O Si O O Si O O O O O O O Si O Si Si O O Si O Si O O O O Si O O O O Si O O O Si O O Si O O Si O O Si Si Si O Hf Hf O O O O O O O O Hf O Hf O O O O O Hf O Hf O Hf O O O O O Hf Hf O O Hf Hf O O O O O Hf Hf O O O O Hf Hf O O O O Hf Hf O O O O Hf Hf O O Hf Hf O Hf Hf O O O Hf O O O Zr Zr O O Zr O O O O Zr O O O O O O O Zr O Zr Zr O Zr O O O O Zr Zr O Zr Zr O O", "tags": "000001011011011100101010101100101100001101100101011011011110000110100100221222121111112221212121122121112212111222111122122112111222222112212211111111111111111111111111111111111111", "positions_angstrom": [[2.89, 8.423, 5.578], [7.888, 6.806, 5.926], [8.286, 2.009, 6.904], [9.665, 8.575, 5.43], [4.387, 8.602, 5.002], [9.443, 3.812, 11.495], [6.776, 9.222, 8.459], [4.18, 3.344, 9.594], [4.287, 3.336, 15.276], [8.072, 8.752, 7.595], [9.25, -0.067, 12.151], [1.82, 6.757, 11.858], [1.938, 3.24, 6.644], [7.251, 10.511, 9.285], [10.798, 6.936, 14.643], [9.214, 5.89, 9.667], [1.843, 8.073, 8.119], [3.144, 2.26, 6.165], [9.157, 1.232, 15.014], [1.388, 6.0, 6.119], [6.183, 2.062, 10.364], [4.971, 0.527, 5.412], [2.241, 9.292, 12.254], [1.742, 9.541, 5.22], [8.629, 7.259, 10.297], [8.966, 5.626, 8.114], [0.317, 5.818, 9.949], [8.24, 7.558, 11.86], [0.643, 9.047, 7.577], [0.4, 2.81, 6.34], [0.316, 1.452, 9.95], [2.182, 4.626, 5.882], [4.131, 7.768, 11.22], [8.557, 3.096, 12.583], [7.006, 9.18, 5.167], [5.868, 2.868, 5.857], [1.496, 6.551, 7.651], [10.315, 5.756, 5.822], [2.542, 8.093, 11.242], [6.095, 8.154, 9.464], [8.16, 8.385, 6.001], [6.643, 0.56, 10.686], [7.791, 0.532, 11.79], [10.125, 0.452, 5.95], [8.85, 5.644, 6.49], [1.942, 1.717, 10.032], [0.329, 9.528, 6.04], [2.063, 8.284, 9.694], [4.987, 1.571, 7.916], [10.161, 2.811, 10.473], [2.655, 5.0, 13.686], [9.874, 1.693, 6.922], [10.324, 0.281, 10.963], [5.412, 10.087, 11.115], [2.157, 7.042, 5.142], [6.669, 7.941, 11.984], [5.546, 8.456, 10.959], [2.282, 4.274, 10.846], [7.801, 7.907, 15.113], [5.635, 9.435, 7.332], [4.702, 1.822, 6.323], [6.578, 3.609, 8.218], [3.113, 8.473, 7.194], [1.176, 5.4, 11.259], [9.432, 8.133, 17.216], [1.97, 3.516, 8.229], [2.582, 3.183, 9.67], [10.328, 1.296, 8.406], [8.047, 4.34, 6.026], [5.514, 2.664, 9.016], [7.188, 3.207, 6.748], [5.518, 9.542, 5.719], [3.965, 1.846, 22.754], [0.464, 0.376, 24.148], [2.205, 7.301, 19.135], [7.461, 1.846, 22.759], [5.71, 4.333, 24.524], [5.716, 6.774, 24.575], [5.733, 8.529, 20.941], [5.717, 9.583, 24.521], [0.447, 3.294, 18.949], [9.27, 0.469, 20.652], [9.11, 8.436, 20.855], [4.057, 9.801, 20.404], [5.497, 1.991, 13.546], [0.492, 4.694, 20.46], [0.462, 4.374, 22.567], [0.459, 7.097, 22.762], [0.47, 9.625, 22.563], [7.382, 3.325, 19.099], [2.217, 9.58, 24.518], [5.678, 6.842, 18.567], [3.962, 4.374, 22.569], [3.94, 4.69, 20.497], [0.463, 1.848, 22.761], [7.468, 4.707, 20.524], [2.314, 8.469, 20.839], [3.963, 7.095, 22.765], [9.211, 4.333, 24.523], [9.21, 5.77, 20.664], [7.467, 7.093, 22.756], [2.268, 1.982, 19.135], [9.273, 7.245, 19.155], [2.225, 5.794, 20.72], [2.217, 1.522, 24.571], [3.966, 0.376, 24.146], [5.721, 1.952, 19.221], [9.209, 6.778, 24.582], [9.015, 2.768, 17.359], [7.362, 8.422, 18.804], [9.213, 3.236, 20.907], [3.969, 9.62, 22.564], [7.463, 5.627, 24.151], [9.211, 2.963, 23.05], [5.659, 3.238, 20.925], [2.211, 0.509, 20.595], [9.462, 5.107, 16.444], [2.164, 8.41, 17.261], [7.462, 0.378, 24.15], [9.212, 8.213, 23.047], [5.696, 0.514, 20.684], [2.21, 4.33, 24.523], [9.217, 9.586, 24.515], [3.715, 5.919, 18.684], [5.54, 1.505, 15.507], [2.212, 8.211, 23.047], [5.883, 2.582, 17.178], [0.454, 8.595, 19.091], [2.607, 1.723, 13.182], [5.711, 1.526, 24.577], [5.712, 2.966, 23.049], [5.716, 8.211, 23.048], [2.207, 6.772, 24.577], [7.464, 9.623, 22.566], [0.458, 5.626, 24.153], [7.382, 9.769, 20.438], [2.221, 3.231, 20.844], [2.214, 2.964, 23.047], [3.96, 5.625, 24.154], [3.978, 0.753, 18.785], [9.211, 1.526, 24.576], [7.464, 4.371, 22.568], [0.499, 9.961, 20.518], [9.069, 0.034, 16.175], [0.507, 6.089, 18.886], [8.5, 6.304, 12.83], [2.453, 10.435, 13.915], [3.813, 4.194, 17.037], [5.363, 4.374, 12.587], [9.618, 0.545, 13.593], [8.903, 6.354, 14.79], [2.226, 2.747, 17.194], [3.986, 3.318, 18.977], [8.51, 4.708, 10.52], [7.716, 5.869, 18.569], [10.819, 3.576, 16.751], [0.498, 0.666, 18.562], [10.343, 2.335, 15.284], [10.623, 4.669, 12.248], [1.146, 10.112, 15.341], [6.02, 10.29, 16.458], [7.63, 1.864, 14.966], [7.359, 4.722, 15.05], [3.744, 3.404, 13.277], [4.164, 8.458, 18.827], [7.539, 4.253, 17.071], [2.172, 6.536, 14.784], [5.681, 7.816, 16.79], [6.866, 3.524, 13.468], [5.649, 5.175, 17.314], [7.45, 0.742, 18.922], [3.407, 8.188, 14.875], [2.211, 5.293, 16.39], [9.12, 1.983, 19.252], [0.391, 9.568, 17.062], [9.157, 8.828, 12.285], [7.547, 9.004, 16.69], [4.105, 9.063, 16.547], [5.722, 5.766, 20.395], [3.86, 0.301, 15.384]]}, "run_times": ["melt and quench of 2 cells with the learned potential PET-MAD, 64 runs (180 atoms): 3,702 to 5,894 s each on 4 vCPUs (AMD EPYC, Intel Xeon).", "r²SCAN relaxation, 128 runs (180 atoms): 91 to 1,520 s each on 16 vCPUs (AMD EPYC, Intel Xeon).", "HSE06 single point, 4 runs (180 atoms): 464 to 622 s each on 16 vCPUs (AMD EPYC)."]}